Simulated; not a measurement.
{"material": "amorphous SiO₂/largely crystalline HfO₂ with an oxide layer of 75% V and 25% Dy", "family": "dipole layers between amorphous silica and largely crystalline hafnia", "design": {"dopant": "V", "codopant": "Dy", "share": 25}, "added_cations_1e14_per_cm2": {"Dy": 1.81, "V": 5.44}, "method": "Learned potentials made this structure. NEP89 quenched the two films, and PET-MAD relaxed them, and then, with every mass set to 25 u, melted the middle of the stack at 5000 K, held it at 3200 K for 4.5 ps, cooled it to 1400 K in 9 ps and then to 100 K, and relaxed it. r²SCAN in our DFT code at 500 eV (PAW, Γ point, dipole correction) then relaxed it for up to 12 steps, towards 0.12 eV/Å. Atoms tagged 0 stayed where the potentials put them, and those tagged 2 moved as one body. The undoped stacks' and crystalline oxides' values were calculated beforehand in our DFT code, with the same PAW files. A threshold shift is the vacuum step of a blank, which is the same stack with a layer of HfO₂, less this stack's. The learned potential is poor for open 4f shells, so it melted Y in place of Dy, and only the DFT relaxation tells the two apart. There Dy is trivalent, with its 4f electrons held in the core, so their levels are left out of the gap.", "check_against_measurements": "This method missed its check: for six elements, differences between mean shifts were 0.32 V off, where 0.25 was allowed and predicting no change gives 0.44. That supports a large change's direction, and not its size. The other quantities are unchecked. Measured with Dy alone, in other stacks: about −0.25 V from a 1 nm cap, of which an unknown share reached the interface (Van Elshocht et al., Journal of Vacuum Science and Technology B 27, 209, 2009). No measured shift was compared for V.", "limits": "There is no silicon channel, gate metal or fixed charge, and the layer was put at the interface by hand. The potentials have no explicit long-range electrostatics. PET-MAD's energies favour large dipoles more than r²SCAN's do, so it probably exaggerates differences between layers. The slab's free faces can set its gap. The melt's height is fixed by an assumed volume for each oxide, which the added thickness mostly repeats.", "note": "This is one small glass. Its step scatters from glass to glass by 0.6 to 1.2 V, depending on the layer, so only the mean of many is a prediction. A state's shares are as our DFT code divides it among the atoms, and another division would give other shares.", "caution": "Some of these results are doubtful; see the notes after them.", "zero_of_the_shifts": "The blank only adds HfO₂ to HfO₂, which should shift nothing, yet its vacuum step lies 0.26 ± 0.05 V from that of the stack with no layer, for an unknown cause. So the zero of these shifts is unsure by about that much, and those from the blank were mostly more negative than the measured ones. This layer's mean shift is negative from the blank and positive from the stack with no layer, so the calculation doesn't show which way it moves a threshold.", "threshold_shift_of_all_cells_V": {"mean": -0.246, "standard_error": 0.07, "cells": 124, "mean_from_the_stack_with_no_layer": 0.017}, "r2SCAN": {"vacuum_step_hafnia_less_silica_eV": -1.33, "slab_gap_eV": 2.862, "highest_filled_state_shares": {"O": 0.95, "Si": 0.0, "Hf": 0.01, "Dy": 0.0, "V": 0.04}, "lowest_empty_state_shares": {"O": 0.2, "Si": 0.0, "Hf": 0.01, "Dy": 0.0, "V": 0.78}, "threshold_shift_V": -0.163, "largest_force_left_eV_per_angstrom": 0.078, "dopants": {"Dy": {"effective_coordination_number": 6.14, "oxygen_bond_angstrom": 2.302, "share_of_its_oxygens_on_Si": 0.0, "share_of_its_oxygens_on_Hf": 0.77}, "V": {"effective_coordination_number": 3.68, "oxygen_bond_angstrom": 1.72, "share_of_its_oxygens_on_Si": 0.0, "share_of_its_oxygens_on_Hf": 0.42}}, "Si_O_Si_bridges": 48, "oxygens_on_one_Si": 0, "O_O_bonds": 0}, "HSE06_on_that_structure": {"vacuum_step_hafnia_less_silica_eV": -1.388, "slab_gap_eV": 4.112}, "structure_from_the_learned_potentials": {"cell_angstrom": [10.5, 10.5, 30.0], "elements": "O Si Si O O Si Si O O Si O O Si O O O O O Si O O O O O O O O O Si O O Si O O O Si Si O O O Si O O O Si O O Si O O Si Si Si O Si O O O O Si O O Si Si Si O Si Si O O O O Hf Hf O Hf Hf O O O Hf Hf O O O O O O O O O O Hf O O O Hf Hf Hf O O O O O O Hf O Hf O O O O O O O O O Hf Hf Hf O O O Hf O O O Hf O O Hf Hf Hf O O Hf O O Hf O O Hf O Hf Dy O O V O V O V O O V O O O O O O O V V O O O O Dy O", "tags": "10001011111010010011000010101010111011110000100001011100011010100010011012111211221212221212222112122111222112121122222121111112121121222211112211111111111111111111111111", "positions_angstrom": [[10.281, 0.082, 10.034], [2.773, 7.508, 6.163], [5.548, 6.995, 6.967], [3.584, 1.217, 7.908], [2.577, 1.493, 10.271], [3.217, 6.475, 8.673], [10.351, 5.042, 10.686], [2.847, 2.918, 12.405], [4.356, 10.122, 10.042], [4.569, 9.843, 11.652], [8.252, 2.531, 9.283], [2.497, 7.604, 7.762], [2.417, 1.413, 11.894], [8.548, 8.969, 6.005], [0.393, 4.509, 6.741], [10.309, 9.033, 12.218], [6.854, 7.806, 7.479], [10.115, 5.268, 9.104], [3.924, 1.087, 9.46], [4.416, 8.239, 11.97], [9.142, 8.653, 8.575], [6.147, 5.694, 6.205], [2.276, 0.732, 5.775], [8.913, 0.657, 7.542], [1.36, 4.51, 10.989], [10.33, 0.14, 5.398], [0.882, 1.023, 12.215], [8.212, 4.478, 7.449], [10.194, 0.053, 11.675], [4.796, 1.503, 5.625], [9.189, 4.041, 11.219], [2.027, 4.667, 6.695], [3.064, 6.804, 10.214], [8.706, 0.393, 12.121], [5.125, 2.114, 9.847], [0.05, 9.358, 8.996], [5.312, 3.715, 9.636], [3.451, 0.258, 12.427], [6.053, 10.318, 12.089], [1.886, 7.653, 12.338], [6.69, 4.342, 6.906], [7.545, 0.778, 5.282], [4.416, 7.71, 6.011], [2.776, 3.269, 6.286], [7.284, 0.64, 11.443], [5.593, 3.934, 8.048], [2.401, 5.958, 5.727], [9.656, 5.201, 7.557], [9.346, 6.672, 6.946], [7.166, 2.249, 11.662], [8.824, 0.057, 6.01], [2.877, 4.296, 11.543], [0.527, 7.823, 11.469], [0.83, 8.264, 9.924], [1.202, 10.078, 6.103], [2.55, 5.073, 8.183], [4.798, 6.534, 8.327], [10.18, 6.452, 11.463], [3.967, 4.302, 10.327], [6.364, 1.635, 6.039], [6.63, 4.339, 10.359], [6.475, 1.238, 7.621], [7.86, 3.314, 10.665], [3.366, 1.736, 6.392], [7.773, 1.135, 8.604], [0.888, 9.844, 7.693], [3.281, 7.104, 11.769], [8.456, 7.984, 7.271], [6.737, 3.186, 5.794], [7.387, 9.781, 14.724], [7.364, 0.202, 9.861], [1.851, 8.677, 5.509], [4.411, 3.26, 20.665], [4.574, 2.168, 24.292], [4.876, 1.623, 19.637], [8.294, 3.194, 20.579], [1.013, 8.665, 20.573], [2.823, 1.02, 24.717], [8.126, 4.397, 18.954], [7.982, 9.543, 19.037], [2.821, 10.086, 23.189], [6.326, 10.084, 23.188], [9.763, 0.927, 14.411], [4.574, 3.421, 22.711], [4.413, 9.609, 19.012], [6.326, 8.711, 24.658], [9.824, 8.71, 24.669], [8.085, 8.673, 22.706], [2.523, 3.499, 16.379], [2.821, 6.272, 24.718], [6.239, 9.776, 20.983], [4.574, 0.697, 22.902], [9.821, 4.83, 23.194], [8.073, 5.949, 22.898], [6.325, 1.019, 24.716], [2.62, 7.355, 20.333], [8.111, 8.331, 20.606], [4.573, 7.419, 24.289], [2.993, 5.844, 19.025], [1.065, 8.673, 22.706], [8.076, 3.423, 22.709], [9.767, 9.809, 21.04], [6.32, 7.192, 21.002], [6.054, 7.87, 16.196], [1.073, 0.7, 22.9], [2.82, 4.832, 23.196], [4.572, 5.946, 22.903], [1.183, 3.35, 20.501], [6.354, 4.271, 20.996], [6.325, 3.461, 24.664], [1.145, 4.922, 19.134], [8.076, 0.7, 22.897], [1.193, 10.068, 19.146], [9.974, 7.305, 20.651], [1.072, 3.422, 22.714], [2.819, 8.712, 24.657], [6.323, 6.271, 24.716], [8.076, 2.167, 24.291], [6.323, 4.833, 23.193], [6.315, 5.761, 19.482], [4.574, 8.671, 22.706], [2.935, 6.593, 17.194], [4.785, 7.011, 19.06], [2.78, 6.496, 15.284], [1.891, 2.345, 18.781], [2.747, 2.053, 21.022], [9.813, 4.623, 20.998], [8.075, 7.419, 24.289], [7.543, 5.506, 15.275], [9.819, 3.459, 24.667], [6.299, 0.229, 19.125], [2.938, 0.664, 19.475], [1.07, 7.42, 24.29], [2.856, 4.633, 21.058], [9.82, 6.267, 24.718], [9.824, 10.081, 23.191], [9.823, 1.016, 24.718], [1.071, 5.947, 22.902], [4.55, 8.338, 20.609], [10.038, 2.167, 20.377], [2.876, 9.782, 21.104], [9.794, 5.859, 19.179], [2.823, 3.462, 24.669], [1.072, 2.166, 24.295], [4.21, 9.279, 16.734], [3.364, 5.601, 12.477], [9.627, 5.288, 17.128], [7.613, 9.461, 16.239], [0.74, 6.651, 15.36], [10.429, 7.705, 16.462], [0.176, 1.71, 17.108], [6.101, 6.191, 15.871], [0.552, 9.233, 16.033], [8.75, 7.923, 16.246], [8.104, 4.589, 16.879], [0.278, 7.47, 18.166], [1.71, 1.123, 15.352], [6.185, 10.282, 17.112], [4.524, 4.501, 19.106], [3.317, 8.27, 15.069], [7.982, 6.882, 19.132], [8.914, 0.001, 16.744], [0.071, 0.531, 15.694], [2.033, 2.056, 16.889], [6.351, 5.335, 17.386], [3.26, 0.759, 17.369], [7.641, 1.668, 19.488], [4.712, 5.687, 15.061], [9.67, 0.542, 18.906], [8.182, 3.067, 16.483]]}, "structure_after_r2SCAN": {"cell_angstrom": [10.5, 10.5, 30.0], "elements": "O Si Si O O Si Si O O Si O O Si O O O O O Si O O O O O O O O O Si O O Si O O O Si Si O O O Si O O O Si O O Si O O Si Si Si O Si O O O O Si O O Si Si Si O Si Si O O O O Hf Hf O Hf Hf O O O Hf Hf O O O O O O O O O O Hf O O O Hf Hf Hf O O O O O O Hf O Hf O O O O O O O O O Hf Hf Hf O O O Hf O O O Hf O O Hf Hf Hf O O Hf O O Hf O O Hf O Hf Dy O O V O V O V O O V O O O O O O O V V O O O O Dy O", "tags": "10001011111010010011000010101010111011110000100001011100011010100010011012111211221212221212222112122111222112121122222121111112121121222211112211111111111111111111111111", "positions_angstrom": [[10.298, 0.074, 10.045], [2.773, 7.508, 6.163], [5.548, 6.995, 6.967], [3.584, 1.217, 7.908], [2.602, 1.496, 10.259], [3.217, 6.475, 8.673], [10.357, 5.014, 10.678], [2.863, 2.893, 12.405], [4.384, 10.103, 10.0], [4.605, 9.811, 11.607], [8.243, 2.532, 9.281], [2.497, 7.604, 7.762], [2.442, 1.382, 11.877], [8.548, 8.969, 6.005], [0.393, 4.509, 6.741], [10.277, 8.983, 12.142], [6.854, 7.806, 7.479], [10.115, 5.268, 9.104], [3.945, 1.076, 9.45], [4.448, 8.214, 11.924], [9.142, 8.653, 8.575], [6.147, 5.694, 6.205], [2.276, 0.732, 5.775], [8.913, 0.657, 7.542], [1.362, 4.455, 10.957], [10.33, 0.14, 5.398], [0.914, 1.002, 12.203], [8.212, 4.478, 7.449], [10.208, 0.03, 11.696], [4.796, 1.503, 5.625], [9.198, 4.017, 11.219], [2.027, 4.667, 6.695], [3.079, 6.737, 10.235], [8.734, 0.423, 12.151], [5.152, 2.094, 9.841], [0.05, 9.358, 8.996], [5.326, 3.695, 9.631], [3.486, 0.23, 12.367], [6.08, 10.29, 12.07], [1.903, 7.669, 12.299], [6.69, 4.342, 6.906], [7.545, 0.778, 5.282], [4.416, 7.71, 6.011], [2.776, 3.269, 6.286], [7.314, 0.627, 11.45], [5.593, 3.934, 8.048], [2.401, 5.958, 5.727], [9.656, 5.201, 7.557], [9.346, 6.672, 6.946], [7.168, 2.234, 11.664], [8.824, 0.057, 6.01], [2.87, 4.246, 11.496], [0.549, 7.798, 11.422], [0.849, 8.241, 9.88], [1.202, 10.078, 6.103], [2.55, 5.073, 8.183], [4.798, 6.534, 8.327], [10.221, 6.418, 11.456], [3.972, 4.265, 10.308], [6.364, 1.635, 6.039], [6.632, 4.326, 10.365], [6.475, 1.238, 7.621], [7.861, 3.303, 10.672], [3.366, 1.736, 6.392], [7.773, 1.135, 8.604], [0.888, 9.844, 7.693], [3.298, 7.087, 11.792], [8.456, 7.984, 7.271], [6.737, 3.186, 5.794], [7.992, 8.628, 14.483], [7.4, 0.197, 9.866], [1.851, 8.677, 5.509], [5.051, 2.07, 20.407], [5.227, 0.927, 24.048], [5.516, 0.432, 19.368], [8.948, 1.998, 20.325], [1.678, 7.453, 20.352], [3.476, -0.221, 24.472], [8.746, 3.176, 18.678], [8.617, 8.318, 18.817], [3.474, 8.844, 22.945], [6.979, 8.843, 22.943], [10.206, -0.029, 14.328], [5.226, 2.18, 22.466], [5.055, 8.414, 18.819], [6.979, 7.47, 24.413], [10.477, 7.469, 24.424], [8.737, 7.432, 22.462], [3.265, 2.235, 16.235], [3.474, 5.031, 24.473], [6.88, 8.552, 20.745], [5.227, -0.545, 22.657], [10.474, 3.589, 22.949], [8.726, 4.708, 22.653], [6.977, -0.222, 24.471], [3.271, 6.152, 20.008], [8.775, 7.091, 20.352], [5.226, 6.178, 24.045], [3.649, 4.695, 18.653], [1.718, 7.432, 22.462], [8.729, 2.182, 22.464], [10.415, 8.579, 20.801], [6.969, 5.954, 20.742], [6.701, 6.629, 15.908], [1.725, -0.541, 22.656], [3.473, 3.591, 22.951], [5.225, 4.705, 22.658], [1.842, 2.165, 20.242], [6.997, 3.054, 20.739], [6.978, 2.22, 24.419], [1.83, 3.743, 18.847], [8.728, -0.542, 22.653], [1.842, 8.839, 18.924], [10.658, 6.095, 20.309], [1.725, 2.18, 22.469], [3.472, 7.471, 24.413], [6.976, 5.03, 24.472], [8.728, 0.925, 24.047], [6.976, 3.592, 22.948], [6.963, 4.549, 19.211], [5.227, 7.43, 22.462], [3.681, 5.615, 16.862], [5.464, 5.842, 18.767], [3.446, 5.459, 14.897], [2.549, 1.133, 18.552], [3.398, 0.846, 20.784], [10.466, 3.424, 20.72], [8.728, 6.178, 24.044], [8.144, 4.257, 14.977], [10.472, 2.218, 24.423], [6.938, -0.982, 18.9], [3.588, -0.548, 19.251], [1.723, 6.179, 24.046], [3.501, 3.421, 20.823], [10.473, 5.026, 24.474], [10.476, 8.84, 22.947], [10.476, -0.226, 24.474], [1.724, 4.706, 22.658], [5.205, 7.112, 20.369], [10.694, 0.976, 20.125], [3.53, 8.558, 20.872], [10.449, 4.632, 18.849], [3.476, 2.22, 24.424], [1.725, 0.925, 24.051], [4.833, 7.916, 16.596], [3.371, 5.535, 12.479], [10.242, 3.996, 16.834], [8.213, 8.25, 15.986], [1.416, 5.517, 15.029], [11.06, 6.568, 16.112], [0.789, 0.505, 16.962], [6.714, 4.956, 15.563], [1.146, 8.125, 15.745], [9.372, 6.72, 15.909], [8.695, 3.345, 16.6], [0.902, 6.22, 17.776], [2.234, 0.02, 15.09], [6.785, 9.004, 16.903], [5.139, 3.332, 18.848], [3.966, 7.231, 14.723], [8.634, 5.656, 18.866], [9.499, -1.217, 16.552], [0.609, -0.558, 15.505], [2.683, 0.805, 16.676], [6.947, 4.113, 17.094], [3.849, -0.527, 17.115], [8.289, 0.441, 19.293], [5.309, 4.516, 14.714], [10.306, -0.69, 18.719], [8.725, 1.818, 16.226]]}, "notes_on_the_results": {"known_limit": "Where our DFT code holds a lanthanide's 4f shell in the core, it uses pslibrary's PAW files with an added f projector. That projector was set by agreement with VASP, so a repeat in VASP isn't wholly independent. "}, "run_times": ["melt and quench of 2 cells with the learned potential PET-MAD, 64 runs (170 atoms): 2,067 to 5,485 s each on 4 vCPUs (AMD EPYC, Intel Xeon).", "r²SCAN relaxation in our DFT code, 127 runs (170 atoms): 118 to 1,572 s each on 16 vCPUs (AMD EPYC, Intel Xeon).", "HSE06 single point in our DFT code, 4 runs (170 atoms): 917 to 1,765 s each on 16 vCPUs (AMD EPYC, Intel Xeon)."]}